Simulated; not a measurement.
{"formula": "NaBO2", "space_group": "R-3c", "property": "orbital make-up of the electronic states", "method": {"name": "r²SCAN, with Löwdin's projections of the states", "program": "our DFT code", "known_error": "In our tests on 61 crystals, our DFT code and VASP agreed within 0.05 eV on a centre and 1 point on a share nine times in ten, but another choice of orbitals often changes a share by 10 to 60% of itself, and typically moves a centre by 0.1 eV, or by 0.3 for an early metal's d and 0.7 for a metal's p."}, "notes": ["Our DFT code projects the states on free atoms' orbitals, made orthogonal by Löwdin's method, and our own script averages over energy, so counts and shares are approximate.", "A shell's centre is the mean energy of the middle 80% of its filled states, over all its element's atoms, and its marks are the means around their 10% and 90% points. Its count includes its share of the bonds, so a formally empty shell has one too.", "What a shell has below the lowest energy that is counted, as in the 2s bands of N, O and F, is left out, so its count can be short.", "Energies are from the valence-band top, and states are counted down to −12 eV. A shell may have gaps between its marks, so its centre is a mean and needn't be a level. Weight in a distant band can pull a mark far out, and the centre too.", "The shares of the highest filled and the lowest empty state are means over any states that are degenerate with them. Those within 0.3 eV can differ, since a flatter band nearby can outweigh that state.", "The remaining notes are on the crystal's structure and ground state.", "The gap in r²SCAN is typically 20 to 30% too narrow, by our tests."], "caution": "Some of these results are doubtful; see the notes after them.", "structure": {"cell": {"a": 11.861, "c": 6.346}, "sites": [["Na", "18e", 0.4376, 0, 0.25], ["B", "18e", 0.1213, 0, 0.25], ["O", "18e", 0.2315, 0, 0.25], ["O", "18e", 0.8834, 0, 0.25]], "relaxed_in": "r²SCAN", "starting_structure": "a calculated one from the Materials Project"}, "values": {"filled_shells": {"B 2p": {"electrons_per_atom": 1.1, "centre_eV": -5.1, "lower_mark_eV": -8.0, "upper_mark_eV": -1.8}, "O 2p": {"electrons_per_atom": 5.0, "centre_eV": -3.09, "lower_mark_eV": -7.5, "upper_mark_eV": -0.8}}, "shares_within_0.3_eV_of_the_valence_band_top_percent": {"O 2p": 97, "B 2p": 1, "the rest": 2}, "shares_within_0.3_eV_of_the_conduction_band_bottom_percent": {"B 2p": 3, "O 2p": 2, "the rest": 95}, "shares_of_the_highest_filled_state_percent": {"O 2p": 98, "B 2p": 1, "the rest": 1}, "shares_of_the_lowest_empty_state_percent": {"B 2p": 2, "the rest": 97}}, "ground_state": {"method": "r²SCAN", "program": "our DFT code", "energy_above_hull_meV_per_atom": 0, "magnetic_order": "none"}, "notes_on_the_results": {"notes": ["The rest of the states lies in shells that aren't named, such as most elements' outer s, or in no orbital, as between the atoms. At the conduction-band bottom it is so large that the named shells are a poor description. Most metals' empty p shells aren't projected on, so their neighbours' counts and shares take in part of that weight."]}, "run_times": {"this_property": ["Our DFT code, r²SCAN single point with density of states (24 atoms, 5×5×5 k-mesh, 11×11×11 k-mesh for the density of states): 28 s on 16 vCPUs (AMD EPYC)."]}}